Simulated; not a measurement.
{"formula": "Zr5Co2Bi2", "space_group": "Cmce", "property": "relaxed structure and formation energy", "method": {"name": "r²SCAN", "program": "our DFT code", "known_error": "On magnetic metals in our tests, it missed measured formation enthalpies by 0.08 eV per atom and volumes by 2% on average. Its competing phases and elements may have used any of our builds. Put on one zero, their energies agreed within 0.13 meV per atom in nine of ten, but about one magnetic run in fifty ended in another state."}, "notes": ["A learned potential took the relaxation's first steps, and DFT finished it. No distortion of lower symmetry was looked for, except any that an order of spins or orbitals brings, so the crystal may be unstable against one.", "The values with spin–orbit coupling rest on a further run, with no atom moved and the spins started along c. All the others leave it out. In our tests on six compounds, our DFT code and VASP differed by 0.01 eV per atom on average in the coupling's effect on the formation energy.", "The hull is built from a list of measured and predicted phases of these elements, in the same method. Most of those were relaxed by a learned potential and then loosely by DFT, which in a few left the potential's cell as it was.", "In our tests the cohesive energies of 22 transition metals missed by 0.4 eV per atom on average, and a compound carries its elements' errors in proportion.", "Without spin–orbit coupling, which lowers free atoms of Tl, Pb, Bi and Po, the cohesive energy is too high.", "The states at the Fermi level are averaged over about 0.1 eV.", "A label such as Zr1 counts that element's sites, in the structure's order.", "The formation energy is relative to ω-Zr (lower in r²SCAN than its usual form), ferromagnetic fcc Co (lower in r²SCAN than its usual form) and rhombohedral Bi.", "Our list of phases has no other structure of this formula, so none was compared.", "r²SCAN puts the magnetic metals Cr, Fe and Co too low in energy beside many of their compounds, so one that has been made can seem unstable, most of all where that element is among its competing phases. In our tests, the formation energies of CoSb, Co₂P, Zr₂Co, HfCo₂, FeGe, FeSi and Cr₃Si lay about 0.1 to 0.2 eV per atom above measured ones, but those of Pt's alloys with Cr or Fe (CrPt₃, FePt, FePt₃ and Fe₃Pt) lay about as far below."], "caution": "Some of these results are doubtful; see the notes after them.", "structure": {"cell": {"a": 14.671, "b": 7.246, "c": 7.371}, "sites": [["Zr", "4a", 0, 0, 0], ["Zr", "16g", 0.109, 0.1547, 0.3381], ["Co", "8f", 0, 0.1349, 0.6266], ["Bi", "8d", 0.2099, 0, 0]], "relaxed_in": "r²SCAN", "before_relaxation": {"source": "a calculated one from the Alexandria database", "space_group": "Cmce", "cell": {"a": 14.762, "b": 7.267, "c": 7.382}, "sites": [["Zr", "4a", 0, 0, 0], ["Zr", "16g", 0.109, 0.1556, 0.3366], ["Co", "8f", 0, 0.1327, 0.6264], ["Bi", "8d", 0.2111, 0, 0]]}}, "values": {"formation_energy_eV_per_atom": -0.333, "energy_above_hull_meV_per_atom": 71, "cohesive_energy_eV_per_atom": 5.05, "band_gap_eV": 0.0, "states_at_fermi_level_per_eV_per_atom": 0.72, "unenhanced_sommerfeld_coefficient_mJ_per_K2_per_mol_of_atoms": 1.69, "density_g_per_cm3": 8.41, "volume_Å3_per_atom": 21.77, "magnetic_order": "antiferromagnetic", "kind_of_order_is_decided_in_this_method": true, "net_moment_μB_per_formula_unit": 0.0, "formation_energy_with_spin_orbit_eV_per_atom": -0.323, "band_gap_with_spin_orbit_eV": 0.0, "states_at_fermi_level_with_spin_orbit_per_eV_per_atom": 0.73, "dimensions_of_bonding": 3, "is_polar": false, "nearest_neighbours_Å": {"Zr–Co": 2.65, "Zr–Bi": 3.08}, "neighbours": {"Zr1": "4 Co (2 at 2.81 and 2 at 2.92 Å), 2 Bi at 3.08 Å and 8 Zr (4 at 3.17 and 4 at 3.20 Å)", "Zr2": "3 Co (1 at 2.65, 1 at 2.66 and 1 at 2.70 Å), 3 Bi (1 at 3.11, 1 at 3.12 and 1 at 3.14 Å) and 4 Zr (1 at 3.17, 2 at 3.20 and 1 at 3.27 Å)", "Co": "8 Zr at 2.65 to 2.92 Å and 1 Co at 2.70 Å", "Bi": "7 Zr at 3.08 to 3.14 Å"}, "shortest_distances_of_other_pairs_Å": {"Bi–Bi": 3.81}, "lowest_mixture_of_other_formulas": [{"formula": "Zr5CoBi3", "space_group": "P6_3/mcm", "share_of_atoms": 0.571, "formation_energy_eV_per_atom": -0.45, "structure_is_by_analogy": true}, {"formula": "ZrCo", "space_group": "Pm-3m", "share_of_atoms": 0.286, "formation_energy_eV_per_atom": -0.318, "structure_is_from": "the Materials Project"}, {"formula": "Zr6CoBi2", "space_group": "P-62m", "share_of_atoms": 0.143, "formation_energy_eV_per_atom": -0.396, "structure_is_from": "the Materials Project"}], "energy_above_that_mixture_meV_per_atom": 71}, "notes_on_the_results": {"notes": ["DFT often gives a metal weak moments that the real one lacks, so this one's may not be real."]}, "run_times": {"relaxation_and_ground_state": ["The learned potential PET-OMat, first guess at the structure, which DFT may not use (18 atoms): 14 s on 4 vCPUs (AMD EPYC).", "Our DFT code, r²SCAN single point, 4 runs (18 atoms): from 54 s (96 k-points, light settings) to 68 s (36 k-points, spin-polarised) on 4 vCPUs (Intel Xeon), summing to 4.0 min.", "Our DFT code, r²SCAN single point, 14 runs: from 12 s (18 atoms, 90 k-points, spin-polarised, light settings) to 8.1 min (36 atoms, 72 k-points, spin-polarised, light settings) on 16 vCPUs, summing to 21 min.", "Our DFT code, r²SCAN relaxation, 3 runs: from 17 s (18 atoms, 90 k-points, 5 steps) to 88 s (36 atoms, 48 k-points, spin-polarised, 6 steps) on 16 vCPUs, summing to 2.2 min.", "Our DFT code, r²SCAN single point with band energies (36 atoms, 150 k-points, bands at 94 k-points, spin-polarised): 2.3 min on 16 vCPUs (AMD EPYC).", "Our DFT code, r²SCAN single point with density of states (36 atoms, 24 k-points, 192-point k-mesh for the density of states, spin-polarised): 56 s on 16 vCPUs (AMD EPYC).", "Our DFT code, r²SCAN+SOC single point with density of states (36 atoms, 24 k-points, 192-point k-mesh for the density of states): 9.1 min on 16 vCPUs (Intel Xeon).", "Together these used 9.9 vCPU-hours."]}}